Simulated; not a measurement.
{"formula": "UB12", "space_group": "Fm-3m", "property": "Bader charges", "method": {"name": "r²SCAN, with Bader's analysis of the density", "program": "our DFT code", "known_error": "In our tests on over 100 crystals, our DFT code's and VASP's mean charges of an element differed by 0.01 e in the median, and by about 0.3 e at most, in perchlorates, where our DFT code's match a calculation with all the electrons."}, "notes": ["A Bader charge is not an oxidation state: in a salt it's usually smaller, and in an alloy it also counts how the atoms share the space.", "Our own script averages the atoms' charges, and gives any maximum of the density on a bond between two like atoms of a non-metal or metalloid to those atoms.", "Electrons between the atoms, as in an electride, count as an atom's unless the density has a maximum there.", "The values leave out spin–orbit coupling.", "The remaining notes are on the crystal's structure and ground state.", "A partly filled 5f shell has several states in r²SCAN, and a calculation can end in one that is up to 0.1 eV per atom above the lowest, with another gap and another ranking of the magnetic orders. In our tests, r²SCAN's volumes for metals with moments on uranium ran from 4% too small to 7% too large.", "DFT can miss strong correlation in the 5f bands of uranium, so the real states at the Fermi level may be quite different."], "caution": "The crystal's structure or ground state is in some doubt; see the notes after the results.", "structure": {"cell": {"a": 7.449}, "sites": [["U", "4a", 0, 0, 0], ["B", "48i", 0.5, 0.1696, 0.1696]], "relaxed_in": "r²SCAN", "starting_structure": "a measured one from the Crystallography Open Database"}, "values": {"mean_charges_e": {"U": 1.9, "B": -0.16}, "mean_basin_volumes_Å3": {"U": 16.0, "B": 7.3}}, "ground_state": {"method": "r²SCAN", "program": "our DFT code", "energy_above_hull_meV_per_atom": 0, "magnetic_order": "antiferromagnetic"}, "notes_on_the_results": {"notes": ["The remaining notes are on the crystal's structure and ground state.", "The ground state's moments on uranium are the spins alone, without the orbital moments that spin–orbit coupling brings. The real moments on uranium, and their order, may be quite different, and in many such metals they vanish.", "Only some starts reach its moments, and DFT often gives such a metal moments that the real one lacks, so this one's may not be real.", "Spin–orbit coupling takes the ground state's density of states at the Fermi level from 0.24 to 0.30 per eV per atom.", "Spin–orbit coupling takes the ground state's largest spin moment from 0.92 to 0.44 μB."]}, "run_times": {"this_property": ["Our DFT code, r²SCAN single point with Bader charges (26 atoms, 512 k-points, spin-polarised): 27 s on 16 vCPUs (AMD EPYC)."]}}